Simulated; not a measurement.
{"formula": "Co2MnSn", "space_group": "Fm-3m", "property": "relaxed structure and ground state", "method": {"name": "rev-vdW-DF2", "program": "VASP 6.6.1", "in_general": "The crystal is relaxed with density functional theory in VASP, a plane-wave PAW code, using rev-vdW-DF2, a nonlocal van der Waals functional, with spin. DFT starts from a learned potential's guess (PET-MAD or PET-OMat) where that lies near the starting structure, and from the starting structure too where the guess goes far. A few collinear magnetic orders are tried wherever a moment survives, and the relaxation keeps the starting symmetry unless such an order lowers it. All this is at 0 K, for perfectly ordered crystals, without zero-point energy, spin–orbit coupling or a Hubbard U. VASP gives the energies, forces and stresses, and our own optimiser moves the atoms and the cell, with the stress corrected for the finite cutoff.", "caveats": ["This functional's exchange is a GGA's, which makes a magnetic insulator's gap far too narrow, or closes it. In our test rev-vdW-DF2 gave NiCl₂ 1.0 eV, where HSE06 gave 4.2."]}, "notes": ["This functional's exchange is a GGA's, which makes a magnetic insulator's gap far too narrow, or closes it. In our test rev-vdW-DF2 gave NiCl₂ 1.0 eV, where HSE06 gave 4.2."], "structure": {"cell": {"a": 5.947}, "sites": [["Co", "8c", 0.25, 0.25, 0.25], ["Mn", "4a", 0, 0, 0], ["Sn", "4b", 0.5, 0.5, 0.5]], "relaxed_in": "rev-vdW-DF2", "starting_structure": "a measured one from the Crystallography Open Database", "before_relaxation": {"space_group": "Fm-3m", "cell": {"a": 6.01}, "sites": [["Co", "8c", 0.25, 0.25, 0.25], ["Mn", "4a", 0, 0, 0], ["Sn", "4b", 0.5, 0.5, 0.5]]}}, "values": {"volume_Å3_per_atom": 13.15, "density_g_per_cm3": 9.21, "formation_energy_eV_per_atom": -0.093, "band_gap_eV": 0.0, "magnetic_order": "ferromagnetic", "net_spin_moment_μB_per_formula_unit": 5.03, "largest_atomic_spin_moment_μB": 3.13}, "measured": ["Measured at an unlisted temperature: a = 6.010 Å (Monatshefte für Chemie 107, 977, 1976; COD 1525316). The relaxed volume is 3.1% smaller."], "notes_on_the_results": {"notes": ["Relaxed Co₂MnSn: space group Fm-3m, 4 atoms in the primitive cell, 13.15 Å³ per atom, 9.21 g/cm³", "Neighbours: Co has 4 Sn at 2.58 Å, 4 Mn at 2.58 Å and 6 Co at 2.97 Å. Mn has 8 Co at 2.58 Å and 6 Sn at 2.97 Å. Sn has 8 Co at 2.58 Å and 6 Mn at 2.97 Å.", "Formation energy: −0.093 eV per atom, from ferromagnetic hcp Co (space group P6_3/mmc), antiferromagnetic γ-Mn (space group I4/mmm, not its usual form) and grey Sn (space group Fd-3m).", "Magnetism: ferromagnetic, with a net moment of 5.03 μB per formula unit (μ₀M = 1.115 T). The moments within atomic spheres, whose radii are about 0.4 of each atom's shortest bond and so grow with it, are Co 0.99, Mn 3.13, Sn −0.04 μB.", "This is the lowest state found from eight collinear starts. On the structure relaxed from parallel spins, rougher runs with fewer k-points give the states these energies in meV per Co or Mn atom, by the share of Mn–Mn pairs that are opposed: parallel, 0; half at 4.21 Å and 2/3 at 5.95 Å, +102; half at 4.21 Å and all at 5.95 Å, +117; 2/3 at 4.21 Å and none at 5.95 Å, +122. With each relaxed and with the full k-points, the best other state of this shape lies 118 meV per Co or Mn atom higher. One opposed order ends in a cell of another shape, which differs from this one by a strain of up to 10%, and lies 99 meV per Co or Mn atom above this state. That isn't a coupling of the spins, and isn't counted as one. An order that turns over less often, as with two layers up and two down, or unevenly, as with one spin in four, lies closer to parallel spins, at +102 meV per Co or Mn atom in the rougher runs, but isn't counted as the best other state. The list leaves out further states, from +137 up.", "Band gap (rev-vdW-DF2): none, so it is a metal. The density of states at the Fermi level, averaged over about 0.1 eV, is 0.33 per eV per atom. Its spin polarisation is 79%, in favour of the majority spin. It isn't a half-metal: the minority spin has a gap of 0.31 eV, but the Fermi level lies 0.17 eV below it."]}, "run_times": {"this_calculation": ["VASP, rev-vdW-DF2 single point, 12 runs (spin-polarised): from 23 s (4 atoms, 5×5×5 k-mesh, light settings) to 5.6 min (8 atoms, 500 k-points) on 16 vCPUs, summing to 27 min.", "VASP, rev-vdW-DF2 single point (16 atoms, 108 k-points, spin-polarised, light settings): 5.6 min on 32 vCPUs (AMD EPYC).", "The learned potential PET-OMat, finite-difference Hessian to precondition DFT's relaxation, 7 runs: from 11 s (4 atoms) to 14 s (8 atoms) on 4 vCPUs (AMD EPYC), summing to 81 s.", "VASP, rev-vdW-DF2 relaxation, 7 runs (spin-polarised): from 75 s (4 atoms, 7×7×7 k-mesh, 2 steps) to 18 min (8 atoms, 245 k-points, 7 steps) on 16 vCPUs, summing to 51 min.", "VASP, rev-vdW-DF2 single point with band energies (4 atoms, 13×13×13 k-mesh, bands at 89 k-points, spin-polarised): 2.0 min on 16 vCPUs (Intel Xeon).", "Together these used 25 vCPU-hours."]}}